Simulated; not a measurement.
{"formula": "C14H18Cl3NO2S", "space_group": "P2_1", "property": "refractive index and optical absorption", "method": {"name": "r²SCAN+rVV10 by independent particles, moved to HSE06's gap, without excitons, local fields, phonons or spin–orbit coupling", "program": "dft", "known_error": "In our tests on three crystals of molecules or rare-gas atoms the refractive index was 6 to 9% too high, partly because their relaxed cells are denser than the measured ones."}, "notes": ["The onsets rest on HSE06's gap, which is too narrow in such crystals, and leave out excitons, which lower a real edge and so take back much of that error, or reverse it. In our two tests, that gap lay 0.3 and 0.4 eV above the measured edge of absorption.", "Coordinates of k are in the reciprocal axes of the conventional cell.", "The remaining notes are on the crystal's structure and ground state.", "In a crystal of molecules, the gap in r²SCAN+rVV10 was typically 35 to 45% narrower than by G₀W₀ in our tests."], "values": {"refractive_index_at_long_wavelengths": 1.7, "electronic_permittivity": 2.88, "refractive_index_at_589_nm": 1.72, "refractive_index_at_589_nm_by_polarisation": {"nearly perpendicular to the bc plane": 1.68, "along b": 1.72, "at 3° from c": 1.77}, "birefringence_at_long_wavelengths": 0.079, "birefringence_at_589_nm": 0.086, "abbe_number": 38, "onset_of_direct_absorption_at_1_per_μm_eV": 4.97, "onset_above_band_gap_eV": 0.14, "onset_of_direct_absorption_at_10_per_μm_eV": 5.42, "direct_absorption_at_589_nm_per_μm": 0, "efficiency_of_an_ideal_solar_cell_0.5_μm_thick_by_direct_absorption_percent": 0.0}, "structure": {"cell": {"a": 10.569, "b": 5.953, "c": 13.481, "beta": 105.88}, "sites": [["C", "2a", 0.0755, 0, 0.1938], ["C", "2a", 0.1216, 0.5061, 0.4408], ["C", "2a", 0.1257, 0.5972, 0.5366], ["C", "2a", 0.1636, 0.4296, 0.0726], ["C", "2a", 0.1741, 0.6242, 0.3725], ["C", "2a", 0.1842, 0.8056, 0.5644], ["C", "2a", 0.2241, 0.3442, 0.7839], ["C", "2a", 0.232, 0.0657, 0.9245], ["C", "2a", 0.2312, 0.8347, 0.3996], ["C", "2a", 0.2364, 0.9247, 0.4961], ["C", "2a", 0.254, 0.3089, 0.9001], ["C", "2a", 0.2779, 0.9701, 0.3217], ["C", "2a", 0.3915, 0.3917, 0.9556], ["C", "2a", 0.4221, 0.9278, 0.3222], ["H", "2a", 0.0763, 0.3444, 0.4176], ["H", "2a", 0.0811, 0.5079, 0.5885], ["H", "2a", 0.0952, 0.5353, 0.0992], ["H", "2a", 0.1253, 0.2853, 0.7445], ["H", "2a", 0.1303, 0.0147, 0.8902], ["H", "2a", 0.1434, 0.2518, 0.0782], ["H", "2a", 0.167, 0.5541, 0.297], ["H", "2a", 0.1862, 0.8783, 0.6387], ["H", "2a", 0.2322, 0.5204, 0.7643], ["H", "2a", 0.2583, 0.0307, 1.0071], ["H", "2a", 0.2638, 0.473, 0.1152], ["H", "2a", 0.2715, 0.1497, 0.3375], ["H", "2a", 0.2794, 0.0894, 0.5171], ["H", "2a", 0.2949, 0.2482, 0.7552], ["H", "2a", 0.2941, 0.9606, 0.8903], ["H", "2a", 0.4023, 0.5709, 0.9427], ["H", "2a", 0.4158, 0.3607, 0.0385], ["H", "2a", 0.463, 0.3031, 0.9248], ["O", "2a", 0.0417, 0.1437, 0.2463], ["O", "2a", 0.203, 0.9183, 0.2198], ["N", "2a", 0.0085, 0.8958, 0.1062], ["S", "2a", 0.1385, 0.5018, 0.9407], ["Cl", "2a", 0.4492, 0.6422, 0.2924], ["Cl", "2a", 0.4603, 0.1045, 0.2258], ["Cl", "2a", 0.4714, 0.4981, 0.5571]], "relaxed_in": "r²SCAN+rVV10", "starting_structure": "a measured one from the Crystallography Open Database"}, "ground_state": {"method": "r²SCAN+rVV10", "program": "dft", "energy_above_hull_meV_per_atom": 235, "magnetic_order": "none"}, "notes_on_the_results": {"notes": ["Every transition is moved up by 1.09 eV, which makes the least direct gap 4.84 eV, as in HSE06. That is also its band gap, to within 0.02 eV.", "The transition across r²SCAN+rVV10's least direct gap, at the zone-boundary point k = (0, 0, 0.5), is forbidden or nearly so: its Kane energy 2|p|²/m is under 0.01 eV. The first transition at that point whose mean Kane energy is 1 eV or more lies 1.32 eV higher.", "Some polarisation reaches 1 per μm at 4.89 eV, and at 5.03 eV all of them do, a spread of 0.14 eV. The first polarisation lies at 6° from c and the last at 37° from a, 75° apart.", "Up to 12 eV, the mean ε₂, smoothed by 0.1 eV, has peaks of 0.68 at 5.4 eV, 3.5 at 6.5 eV, 1.6 at 8.1 eV and 2.0 at 9.3 eV."]}, "run_times": {"this_property": ["HSE06 single point with band energies (78 atoms, 8 k-points, bands at 6 k-points): 50 s on 32 vCPUs (Intel Xeon).", "r²SCAN+rVV10 single point with independent-particle optics (78 atoms, 24 k-points, 12-point k-mesh for the optics, 311 bands, k·p interpolation between the k-points): 1.8 min on 16 vCPUs (Intel Xeon).", "r²SCAN+rVV10 single point with independent-particle optics (78 atoms, 24 k-points, 1 k-point for the optics, 120 empty bands): 84 s on 16 vCPUs (Intel Xeon).", "Together these used 78 vCPU-minutes."]}}